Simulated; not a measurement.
{"formula": "LaTaPt2Sn2", "space_group": "Pmn2_1", "property": "relaxed structure and formation energy", "method": {"name": "r²SCAN", "program": "dft", "known_error": "On alloys and other crystals with few anions or none in our tests, it missed measured formation enthalpies by 0.05 eV per atom and volumes by 1.5% on average. Its competing phases and elements may have used any of our builds. Put on one zero, their energies agreed within 0.13 meV per atom in nine of ten, but about one magnetic run in fifty ended in another state."}, "notes": ["A learned potential took the relaxation's first steps, and DFT finished it. No distortion of lower symmetry was looked for, except any that an order of spins or orbitals brings, so the crystal may be unstable against one.", "The values with spin–orbit coupling rest on a further run, with no atom moved. All the others leave it out.", "The hull is built from a list of measured and predicted phases of these elements, in the same method. Most of those were relaxed by a learned potential and then loosely by DFT, which in a few left the potential's cell as it was.", "In our tests the cohesive energies of 22 transition metals missed by 0.4 eV per atom on average, and a compound carries its elements' errors in proportion.", "A label such as Pt1 counts that element's sites, in the structure's order.", "Our list of phases has no other structure of this formula, so none was compared.", "In an intermetallic compound, boride, carbide or silicide of a transition metal, the gap in r²SCAN can be too wide as well as too narrow."], "structure": {"cell": {"a": 4.542, "b": 9.38, "c": 6.595}, "sites": [["La", "2a", 0, 0.1172, 0], ["Ta", "2a", 0, 0.6151, 0.002], ["Pt", "2a", 0, 0.3974, 0.7363], ["Pt", "2a", 0, 0.8329, 0.7783], ["Sn", "2a", 0, 0.1483, 0.5076], ["Sn", "2a", 0, 0.6197, 0.4832]], "relaxed_in": "r²SCAN", "before_relaxation": {"source": "a calculated one from the Open Quantum Materials Database", "space_group": "Pmn2_1", "cell": {"a": 4.574, "b": 9.343, "c": 6.612}, "sites": [["La", "2a", 0, 0.1199, 0], ["Ta", "2a", 0, 0.6172, 0.0002], ["Pt", "2a", 0, 0.3961, 0.7343], ["Pt", "2a", 0, 0.8386, 0.7755], ["Sn", "2a", 0, 0.1425, 0.5082], ["Sn", "2a", 0, 0.6201, 0.4805]]}}, "values": {"formation_energy_eV_per_atom": -0.839, "energy_above_hull_meV_per_atom": 44, "cohesive_energy_eV_per_atom": 5.8, "band_gap_eV": 0.7, "gap_is_direct": false, "least_direct_gap_eV": 0.84, "density_g_per_cm3": 11.2, "volume_Å3_per_atom": 23.41, "magnetic_order": "none", "formation_energy_with_spin_orbit_eV_per_atom": -0.834, "band_gap_with_spin_orbit_eV": 0.65, "least_direct_gap_with_spin_orbit_eV": 0.88, "dimensions_of_bonding": 3, "is_polar": true, "nearest_neighbours_Å": {"Ta–Pt": 2.52, "Pt–Sn": 2.67, "La–Pt": 2.96}, "neighbours": {"La": "4 Pt (2 at 2.96, 1 at 3.04 and 1 at 3.15 Å) and 6 Sn (1 at 3.26, 3 at 3.36 and 2 at 3.37 Å)", "Ta": "4 Pt (1 at 2.52, 1 at 2.69 and 2 at 2.75 Å) and 6 Sn (3 at 3.17, 2 at 3.18 and 1 at 3.42 Å)", "Pt1": "4 Sn (1 at 2.67, 1 at 2.78 and 2 at 2.80 Å), 3 Ta (1 at 2.69 and 2 at 2.75 Å) and 1 La at 3.15 Å", "Pt2": "1 Ta at 2.52 Å, 4 Sn (2 at 2.73, 1 at 2.79 and 1 at 3.46 Å) and 3 La (2 at 2.96 and 1 at 3.04 Å)", "Sn1": "4 Pt (2 at 2.73, 1 at 2.78 and 1 at 3.46 Å), 2 Ta at 3.18 Å and 4 La (1 at 3.26, 1 at 3.36 and 2 at 3.37 Å)", "Sn2": "4 Pt (1 at 2.67, 1 at 2.79 and 2 at 2.80 Å), 4 Ta (3 at 3.17 and 1 at 3.42 Å) and 2 La at 3.36 Å"}, "lowest_mixture_of_other_formulas": [{"formula": "La3Pt4Sn6", "space_group": "P2_1/m", "share_of_atoms": 0.722, "formation_energy_eV_per_atom": -0.992, "structure_is_by_analogy": true}, {"formula": "TaPt", "space_group": "P4/mmm", "share_of_atoms": 0.167, "formation_energy_eV_per_atom": -0.69, "structure_is_by_analogy": true}, {"formula": "Ta3Pt", "space_group": "Pm-3n", "share_of_atoms": 0.111, "formation_energy_eV_per_atom": -0.46, "structure_is_by_analogy": true}], "energy_above_that_mixture_meV_per_atom": 44}, "notes_on_the_results": {"notes": ["The formation energy is relative to double hcp La, bcc Ta, fcc Pt and grey Sn.", "No moments survive from a start with parallel spins.", "The band gap is indirect, from a point near k = (0.17, 0.5, 0) to a point near k = (0, 0, 0.41). The least direct gap lies at Γ. Here k is in the reciprocal axes of the conventional cell."]}, "run_times": {"relaxation_and_ground_state": ["The learned potential PET-MAD, first guess at the structure, which DFT may not use (12 atoms): 9 s on 4 vCPUs (AMD EPYC).", "r²SCAN single point, 4 runs (12 atoms): from 14 s (54 k-points) to 38 s (140 k-points) on 4 vCPUs (Intel Xeon), summing to 2.0 min.", "r²SCAN relaxation (12 atoms, 105 k-points, 6 steps): 10 s on 16 vCPUs (AMD EPYC).", "r²SCAN single point with band energies (12 atoms, 90 k-points, bands at 86 k-points): 22 s on 16 vCPUs (Intel Xeon).", "r²SCAN single point with band energies, 2 runs (12 atoms, 90 k-points): 28 s (bands at 21 k-points) and 33 s (bands at 34 k-points) on 4 vCPUs (Intel Xeon).", "r²SCAN+SOC single point with band energies (12 atoms, 54 k-points, bands at 13 k-points): 36 s on 16 vCPUs (Intel Xeon).", "Together these used 31 vCPU-minutes."]}}